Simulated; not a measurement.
{"formula": "Ti4IrIn", "space_group": "C2/m", "property": "plasma frequency and Fermi velocity", "method": {"name": "r²SCAN", "program": "The DFT code and BoltzTraP2 26.3.1", "known_error": "In our tests on 28 metals, its plasma frequencies missed the measured ones by 13% in the median and were mostly too high, most of all in the magnets Fe and FeSn, at 1.7 and 2.6 times the measured."}, "notes": ["BoltzTraP2 interpolated the bands from 614 irreducible k-points. The sums over the Fermi surface are at 300 K, without spin–orbit coupling. The plasma frequency is Drude's, unscreened. All electrons are taken to have one mean free path λ, which isn't calculated. Correlations that make electrons heavier are left out."], "values": {"plasma_frequency_eV": 3.07, "rms_fermi_velocity_1e5_m_per_s": 3.19, "resistivity_times_mean_free_path_1e-16_ohm_m2": 17.5, "lowest_plasma_frequency_eV": 1.93, "highest_plasma_frequency_eV": 3.82, "resistivity_times_mean_free_path_along_best_axis_1e-16_ohm_m2": 11.1, "resistivity_times_mean_free_path_along_worst_axis_1e-16_ohm_m2": 42.2}, "structure": {"cell": {"a": 10.318, "b": 3.152, "c": 6.515, "beta": 108.24}, "sites": [["Ti", "4i", 0.3296, 0, 0.6826], ["Ti", "4i", 0.339, 0, 0.1487], ["Ir", "2a", 0, 0, 0], ["In", "2c", 0, 0, 0.5]], "relaxed_in": "r²SCAN", "starting_structure": "a calculated one from the Alexandria database"}, "ground_state": {"method": "r²SCAN", "program": "dft", "energy_above_hull_meV_per_atom": 66, "magnetic_order": "none"}, "notes_on_the_results": {"notes": ["The plasma frequency is 3.82 eV along b, 3.15 at 9° from the normal to the ab plane and 1.93 at 9° from a, with a root mean square of 3.07. On their own k-mesh, these sums have 0.59 states per eV and atom at the Fermi level.", "The resistivity times λ is 11.1 × 10⁻¹⁶ Ω m² along b, 17.3 at 4° from the normal to the ab plane and 42.2 at 4° from a, with a harmonic mean of 17.5."]}, "run_times": {"this_property": ["r²SCAN single point with band energies, 3 runs (6 atoms, 480 k-points): from 5 s (bands at 221 k-points) to 11 s (bands at 320 k-points) on 16 vCPUs (AMD EPYC), summing to 22 s.", "BoltzTraP2, band interpolation and Boltzmann transport, 2 runs (6 atoms, 6 bands): 3 s (221 irreducible k-points) and 4 s (614 irreducible k-points) on 4 vCPUs (Intel Xeon).", "Together these used 6.3 vCPU-minutes."]}}